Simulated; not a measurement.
{"formula": "Y2Pd3ZnGe4", "space_group": "P-4m2", "property": "relaxed structure and formation energy", "method": {"name": "r²SCAN", "program": "dft", "known_error": "On alloys and other crystals with few anions or none in our tests, it missed measured formation enthalpies by 0.05 eV per atom and volumes by 1.5% on average. Its competing phases and elements may have used any of our builds. Put on one zero, their energies agreed within 0.13 meV per atom in nine of ten, but about one magnetic run in fifty ended in another state."}, "notes": ["A learned potential took the relaxation's first steps, and DFT finished it. No distortion of lower symmetry was looked for, except any that an order of spins or orbitals brings, so the crystal may be unstable against one.", "The hull is built from a list of measured and predicted phases of these elements, in the same method. Most of those were relaxed by a learned potential and then loosely by DFT, which in a few left the potential's cell as it was.", "In our tests the cohesive energies of 22 transition metals missed by 0.4 eV per atom on average, and a compound carries its elements' errors in proportion.", "The states at the Fermi level are averaged over about 0.1 eV.", "A label such as Pd1 counts that element's sites, in the structure's order.", "Our list of phases has no other structure of this formula, so none was compared."], "structure": {"cell": {"a": 4.083, "c": 10.93}, "sites": [["Y", "2g", 0, 0.5, 0.2414], ["Pd", "1a", 0, 0, 0], ["Pd", "2g", 0, 0.5, 0.6379], ["Zn", "1b", 0.5, 0.5, 0], ["Ge", "1c", 0.5, 0.5, 0.5], ["Ge", "1d", 0, 0, 0.5], ["Ge", "2g", 0, 0.5, 0.8606]], "relaxed_in": "r²SCAN", "before_relaxation": {"source": "a calculated one from the Alexandria database", "space_group": "P-4m2", "cell": {"a": 4.135, "c": 10.923}, "sites": [["Y", "2g", 0, 0.5, 0.2421], ["Pd", "1a", 0, 0, 0], ["Pd", "2g", 0, 0.5, 0.6364], ["Zn", "1b", 0.5, 0.5, 0], ["Ge", "1c", 0.5, 0.5, 0.5], ["Ge", "1d", 0, 0, 0.5], ["Ge", "2g", 0, 0.5, 0.8602]]}}, "values": {"formation_energy_eV_per_atom": -0.739, "energy_above_hull_meV_per_atom": 23, "cohesive_energy_eV_per_atom": 4.49, "band_gap_eV": 0.0, "states_at_fermi_level_per_eV_per_atom": 0.29, "unenhanced_sommerfeld_coefficient_mJ_per_K2_per_mol_of_atoms": 0.68, "density_g_per_cm3": 7.77, "volume_Å3_per_atom": 18.22, "magnetic_order": "none", "dimensions_of_bonding": 3, "is_polar": false, "nearest_neighbours_Å": {"Pd–Ge": 2.43, "Zn–Ge": 2.55, "Y–Ge": 3.1}, "neighbours": {"Y": "8 Ge (4 at 3.10 and 4 at 3.49 Å), 6 Pd (4 at 3.17 and 2 at 3.34 Å) and 2 Zn at 3.34 Å [1 more Ge at 4.16 Å]", "Pd1": "4 Ge at 2.55 Å, 4 Zn at 2.89 Å and 4 Y at 3.34 Å", "Pd2": "5 Ge (1 at 2.43 and 4 at 2.54 Å) and 4 Y at 3.17 Å", "Zn": "4 Ge at 2.55 Å, 4 Pd at 2.89 Å and 4 Y at 3.34 Å", "Ge1 and Ge2": "4 Pd at 2.54 Å, 4 Ge at 2.89 Å and 4 Y at 3.49 Å [distorted cuboctahedron]", "Ge3": "3 Pd (1 at 2.43 and 2 at 2.55 Å), 2 Zn at 2.55 Å and 4 Y at 3.10 Å"}, "lowest_mixture_of_other_formulas": [{"formula": "Y2PdGe6", "space_group": "Cmce", "share_of_atoms": 0.3, "formation_energy_eV_per_atom": -0.611, "structure_is_by_analogy": true}, {"formula": "Y5Pd4Ge6", "space_group": "Immm", "share_of_atoms": 0.25, "formation_energy_eV_per_atom": -1.002, "structure_is_by_analogy": true}, {"formula": "YPd2Ge2", "space_group": "I4/mmm", "share_of_atoms": 0.25, "formation_energy_eV_per_atom": -0.837, "structure_is_by_analogy": true}, {"formula": "PdZn", "space_group": "P4/mmm", "share_of_atoms": 0.2, "formation_energy_eV_per_atom": -0.596, "structure_is_from": "the Materials Project"}], "energy_above_that_mixture_meV_per_atom": 23}, "notes_on_the_results": {"notes": ["The formation energy is relative to hcp Y (ferromagnetic in r²SCAN, unlike the real metal; the moments lower that metal by about 40 meV per Y atom), fcc Pd (ferromagnetic in r²SCAN, unlike the real metal; the moments lower that metal by about 10 meV per Pd atom), hcp Zn and diamond Ge.", "No lower state came from starting with parallel spins."]}, "run_times": {"relaxation_and_ground_state": ["The learned potential PET-MAD, first guess at the structure, which DFT may not use (10 atoms): 11 s on 4 vCPUs (AMD EPYC).", "r²SCAN single point, 5 runs (10 atoms): from 12 s (196 k-points, light settings) to 28 s (486 k-points) on 4 vCPUs (AMD EPYC), summing to 1.7 min.", "r²SCAN relaxation (10 atoms, 200 k-points, 5 steps): 27 s on 4 vCPUs (AMD EPYC).", "r²SCAN single point with band energies (10 atoms, 256 k-points, bands at 126 k-points): 8 s on 16 vCPUs (AMD EPYC).", "Together these used 11 vCPU-minutes."]}}